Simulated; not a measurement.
{"formula": "Sc2ZrCu3", "space_group": "Cmmm", "property": "orbital make-up of the electronic states", "method": {"name": "r²SCAN, with Löwdin's projections of the states", "program": "our DFT code", "known_error": "In our tests on 61 crystals, our DFT code and VASP agreed within 0.05 eV on a centre and 1 point on a share nine times in ten, but another choice of orbitals often changes a share by 10 to 60% of itself, and typically moves a centre by 0.1 eV, or by 0.3 for an early metal's d and 0.7 for a metal's p."}, "notes": ["Our DFT code projects the states on free atoms' orbitals, made orthogonal by Löwdin's method, and our own script averages over energy, so counts and shares are approximate.", "A shell's centre is the mean energy of the middle 80% of its filled states, over all its element's atoms, and its marks are the means around their 10% and 90% points. Its count includes its share of the bonds, so a formally empty shell has one too.", "Energies are from the Fermi level, and states are counted down to −12 eV, or −17 for Sc 3d and Zr 4d. A shell may have gaps between its marks, so its centre is a mean and needn't be a level. Weight in a distant band can pull a mark far out, and the centre too.", "Densities of states are of both spins, and are converged to about 5%, except beside narrow peaks and in dips. Those at the Fermi level are averaged over about 0.1 eV, so beside a steep edge they take in its tail.", "The rest of the states lies in shells that aren't named, such as most elements' outer s, or in no orbital, as between the atoms. Most metals' empty p shells aren't projected on, so their neighbours' counts and shares take in part of that weight.", "The d shell of Sc is wide enough to take in part of the neighbours' states, so its weight in the filled states and at the Fermi level can be too high."], "caution": "The crystal's structure or ground state is in some doubt; see the notes after the results.", "structure": {"cell": {"a": 4.618, "b": 13.814, "c": 3.216}, "sites": [["Sc", "4i", 0, 0.3323, 0], ["Zr", "2a", 0, 0, 0], ["Cu", "2c", 0.5, 0, 0.5], ["Cu", "4j", 0, 0.1666, 0.5]], "relaxed_in": "r²SCAN", "starting_structure": "a calculated one from the Alexandria database"}, "values": {"filled_shells": {"Sc 3d": {"electrons_per_atom": 1.9, "centre_eV": -1.94, "lower_mark_eV": -4.2, "upper_mark_eV": -0.3}, "Zr 4d": {"electrons_per_atom": 3.3, "centre_eV": -2.02, "lower_mark_eV": -4.3, "upper_mark_eV": -0.2}, "Cu 3d": {"electrons_per_atom": 9.7, "centre_eV": -3.39, "lower_mark_eV": -3.9, "upper_mark_eV": -2.7}}, "states_at_the_fermi_level_per_eV_per_atom": 0.74, "mean_states_per_eV_per_atom_in_ranges_from_the_fermi_level": {"−1.5 to 0 eV": 0.66, "−0.3 to 0 eV": 0.75, "0 to 0.3 eV": 0.84, "0 to 1.5 eV": 0.87}, "shares_at_the_fermi_level_percent": {"Sc 3d": 36, "Zr 4d": 32, "Cu 3d": 10, "the rest": 22}, "states_at_the_fermi_level_per_eV_per_atom_of_its_element": {"Sc 3d": 0.81, "Zr 4d": 1.41, "Cu 3d": 0.14}}, "ground_state": {"method": "r²SCAN", "program": "our DFT code", "energy_above_hull_meV_per_atom": 31, "magnetic_order": "antiferromagnetic"}, "notes_on_the_results": {"notes": ["Within 1.5 eV of the Fermi level the density of states, per eV and atom and averaged over about 0.1 eV, is highest (1.40) at +0.55 eV. It stays above half of that from −0.53 to +0.72 eV. Within 1.5 eV of the Fermi level it is lowest (0.24) at +0.90 eV.", "The remaining notes are on the crystal's structure and ground state.", "Another structure of this formula, one from Alexandria in space group P4/mmm, lies 7 meV per atom below the crystal.", "DFT often gives a metal weak moments that the real one lacks, so this one's may not be real."]}, "run_times": {"this_property": ["Our DFT code, r²SCAN single point with density of states (12 atoms, 264 k-points, 1,400-point k-mesh for the density of states, spin-polarised): 67 s on 16 vCPUs (AMD EPYC)."]}}